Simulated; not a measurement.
{"formula": "Na7Fe3O8", "space_group": "P-1", "property": "effective masses", "method": {"name": "r²SCAN+U without spin–orbit coupling or phonons, as the bare bands' conductivity masses, averaged over each edge's carriers at 300 K", "program": "The DFT code and BoltzTraP2 26.3.1"}, "notes": ["A carrier's mass is the harmonic mean over directions.", "The distance to the next band is the least at one k-point, among the states within 0.1 eV of the edge.", "The moments are held in their order, which a real crystal may have lost at 300 K. Another order, even of nearly the same energy, can halve or double a heavy mass.", "Values are capped at 50 mₑ. A heavier mass is only rough, and the interpolation's noise can make it far too light.", "These masses can depend strongly on the U, and with the same U two codes differed by a quarter in one of our tests. Real carriers in such a crystal may hop as small polarons, which are left out.", "The remaining notes are on the crystal's structure and ground state.", "In our tests on oxides, the gap in r²SCAN with a U missed measured ones by 0.5 eV on average, and was about as often too wide as too narrow.", "r²SCAN+U can choose the wrong magnetic order, or give one to a crystal that really has none."], "caution": "Some of these results are doubtful; see the notes after them.", "structure": {"cell": {"a": 5.92, "b": 8.257, "c": 11.312, "alpha": 68.72, "beta": 78.6, "gamma": 70.65}, "sites": [["Na", "2i", 0.0037, 0.4377, 0.2811], ["Na", "2i", 0.0431, 0.9361, 0.7776], ["Na", "2i", 0.122, 0.6414, 0.4343], ["Na", "2i", 0.1923, 0.1367, 0.9541], ["Na", "2i", 0.2226, 0.0681, 0.4719], ["Na", "2i", 0.2304, 0.5458, 0.9508], ["Na", "2i", 0.3724, 0.2208, 0.6652], ["Fe", "2i", 0.3148, 0.7393, 0.1481], ["Fe", "2i", 0.4416, 0.154, 0.153], ["Fe", "2i", 0.4553, 0.6887, 0.6384], ["O", "2i", 0.009, 0.7517, 0.2279], ["O", "2i", 0.1427, 0.3105, 0.1153], ["O", "2i", 0.1745, 0.782, 0.5592], ["O", "2i", 0.2614, 0.3442, 0.4645], ["O", "2i", 0.2974, 0.7952, 0.9702], ["O", "2i", 0.4049, 0.9333, 0.1572], ["O", "2i", 0.4424, 0.4699, 0.7759], ["O", "2i", 0.4513, 0.8917, 0.6892]], "relaxed_in": "r²SCAN+U (U = 2.5 eV on Fe)", "starting_structure": "a measured one from the Crystallography Open Database"}, "values": {"electron_mass_mₑ": 0.65, "electron_masses_by_direction_mₑ": {"at 20° from b": 0.57, "at 19° from the normal to the ab plane": 0.67, "at 17° from the normal to the bc plane": 0.72}, "electron_density_of_states_mass_mₑ": 0.63, "effective_density_of_conduction_states_at_300_K_per_cm3": 1.2e+19, "distance_to_the_next_conduction_band_of_its_spin_eV": 0.25, "hole_mass_mₑ": "over 50", "hole_masses_by_direction_mₑ": {"at 25° from the normal to the bc plane": "over 50", "at 17° from the normal to the ac plane": "over 50", "at 11° from [111]": "over 50"}, "hole_density_of_states_mass_mₑ": 15, "effective_density_of_valence_states_at_300_K_per_cm3": 1.5e+21, "distance_to_the_next_valence_band_of_its_spin_eV": 0.06}, "ground_state": {"method": "r²SCAN+U", "program": "dft", "energy_above_hull_meV_per_atom": 1, "magnetic_order": "antiferromagnetic"}, "notes_on_the_results": {"notes": ["Holes: 61 mₑ at 25° from the normal to the bc plane, 170 at 17° from the normal to the ac plane and 350 at 11° from [111], with a harmonic mean of 120. Their density-of-states mass, with all bands and valleys, is 15.4 mₑ. At the edge's own wavevector, the next band of its spin lies 0.09 eV lower. Among the states within 0.1 eV of the edge, that vertical distance falls to about 0.06 eV.", "The magnetic cell is twice as large as the crystal's primitive cell. That folds the bands, so the next band can be the same one, brought from another wavevector."], "on_the_method": {"known_error": "We have no test on magnets or on bands as narrow as its holes', whose masses depend strongly on the functional and the U, and whose real carriers often hop as small polarons."}}, "run_times": {"this_property": ["r²SCAN+U single point with band energies, 9 runs (72 atoms, 48 k-points, spin-polarised): from 53 s (bands at 1 k-point) to 7.4 min (bands at 160 k-points) on 16 vCPUs (AMD EPYC), summing to 43 min.", "BoltzTraP2, band interpolation and Boltzmann transport (72 atoms, 34 bands, 371 irreducible k-points): 9 s on 4 vCPUs (AMD EPYC).", "Together these used 11 vCPU-hours."]}}